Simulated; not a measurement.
{"formula": "Ni3N", "space_group": "P6_322", "property": "Raman spectrum", "method": {"name": "harmonic modes at Γ, from force constants by perturbation theory in r²SCAN", "program": "The DFT code, with our own scripts for the modes and their symmetries", "known_error": "In our tests on 8 metals, half of 23 measured Raman lines were met within 2.1%, but three were 13 to 15% off."}, "notes": ["Only a few kinds of bond are examined in naming a mode's motion, so it may also stretch others.", "The lines' areas aren't calculated.", "The k-points can move a metal's low modes far: in our tests a denser mesh raised one by half in one metal, and made a large imaginary one real in another."], "caution": "Some of these results are doubtful; see the notes after them.", "structure": {"cell": {"a": 4.574, "c": 4.238}, "sites": [["Ni", "6g", 0.329, 0, 0], ["N", "2c", "1/3", "2/3", 0.25]], "relaxed_in": "r²SCAN", "starting_structure": "a calculated one from the Materials Project"}, "values": {"lines_allowed_by_symmetry": 8, "strongest_line_cm-1": null, "strongest_line_percent_of_area": null, "strongest_line_efficiency_1e-9_per_cm_per_sr": null, "total_efficiency_1e-9_per_cm_per_sr": null, "lines": [{"frequency_cm-1": 142, "symmetry": "E2", "kinetic_energy_and_motion": "Ni 97%"}, {"frequency_cm-1": 168, "symmetry": "E1", "kinetic_energy_and_motion": "Ni 99%"}, {"frequency_cm-1": 170, "symmetry": "E2", "kinetic_energy_and_motion": "Ni 99%"}, {"frequency_cm-1": 216, "symmetry": "E1", "kinetic_energy_and_motion": "Ni 96%"}, {"frequency_cm-1": 238, "symmetry": "A1", "kinetic_energy_and_motion": "Ni 100%"}, {"frequency_cm-1": 241, "symmetry": "E2", "kinetic_energy_and_motion": "Ni 97%"}, {"frequency_cm-1": 554, "symmetry": "E1", "kinetic_energy_and_motion": "N 88%; stretches Ni–N"}, {"frequency_cm-1": 592, "symmetry": "E2", "kinetic_energy_and_motion": "N 94%; stretches Ni–N"}], "optical_modes_by_where_symmetry_allows_them": {"Raman": "A1 + 4E2", "infrared": "2A2", "Raman and infrared": "3E1", "neither Raman nor infrared": "2B1 + 2B2"}}, "ground_state": {"method": "r²SCAN", "program": "dft", "energy_above_hull_meV_per_atom": 31, "magnetic_order": "none"}, "notes_on_the_results": {"notes": ["In r²SCAN the crystal has no gap, so any laser would be in resonance.", "A separate calculation of its harmonic spectrum, by frozen waves, found no imaginary mode at its own wavevectors."]}, "run_times": {"this_property": ["r²SCAN DFPT Γ-point phonons with their ground state (8 atoms, 1,452 k-points): 11 min on 16 vCPUs (AMD EPYC)."]}}